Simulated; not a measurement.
{"formula": "KSnBi", "space_group": "P6_3mc", "property": "refractive index and optical absorption", "method": {"name": "r²SCAN with spin–orbit coupling, by independent particles, with the shift that would give HSE06's gap without the coupling, and without excitons, local fields or phonons", "program": "dft", "known_error": "In our tests it missed 15 measured gaps of compounds of Tl, Pb or Bi by 0.4 eV on average, mostly too low, and eight refractive indices were 4% too high."}, "notes": ["Each transition is smeared by 0.1 eV, which limits how well an onset is placed.", "The remaining notes are on the crystal's structure and ground state.", "Without spin–orbit coupling, the gap in r²SCAN+rVV10 of a compound of Pb, Bi or Po can be far wider than the real one, as it is in PbTe and Bi₂Te₃.", "With spin–orbit coupling a gap in r²SCAN+rVV10 is usually too narrow, so it needn't be nearer the real one than the gap without."], "caution": "Some of these results are doubtful; see the notes after them.", "structure": {"cell": {"a": 4.489, "c": 12.977}, "sites": [["K", "2b", "1/3", "2/3", 0], ["Sn", "2a", 0, 0, 0.1946], ["Bi", "2b", "1/3", "2/3", 0.3083]], "relaxed_in": "r²SCAN+rVV10", "starting_structure": "a calculated one from the Alexandria database"}, "values": {"refractive_index_at_long_wavelengths": 4.26, "electronic_permittivity": 18.1, "refractive_index_at_589_nm": 3.83, "refractive_index_at_589_nm_by_polarisation": {"across c": 4.2, "along c": 3.02}, "birefringence_at_long_wavelengths": 0.977, "birefringence_at_589_nm": 1.18, "abbe_number": null, "onset_of_direct_absorption_at_1_per_μm_eV": 0.25, "onset_above_band_gap_eV": 0.17, "onset_of_direct_absorption_at_10_per_μm_eV": 1.17, "direct_absorption_at_589_nm_per_μm": 39, "efficiency_of_an_ideal_solar_cell_0.5_μm_thick_by_direct_absorption_percent": 0.1}, "ground_state": {"method": "r²SCAN+rVV10", "program": "dft", "energy_above_hull_meV_per_atom": 0, "magnetic_order": "none"}, "notes_on_the_results": {"notes": ["Every transition is moved up by 0.02 eV, which without the coupling would make the least direct gap 0.25 eV, as in HSE06. The coupling narrows r²SCAN's least direct gap by 0.04 eV, to 0.18 eV, which the shift makes 0.20 eV. It narrows r²SCAN's band gap by 0.06 eV, and the same change turns the 0.14 eV in HSE06 into 0.08 eV.", "The polarisations' onsets lie close together: their spread, from where one reaches 1 per μm to where all do, is 0.01 eV.", "Up to 7 eV, the mean ε₂, smoothed by 0.1 eV, has a peak of 15 at 2.3 eV.", "Light of 589 nm lies above the direct gap, so the index there is the real part of a complex one, which we haven't tested and which can change fast with the wavelength. The mean index doesn't rise from 656 nm to 486, where it is 3.76 and 3.09, so it has no Abbe number.", "Sunlight (AM1.5G) offers 69.0 mA/cm² above the band gap of 0.08 eV, of which a film 500 nm thick on a mirror, with no reflection at its front, absorbs 68.3 by direct transitions. With only the radiative loss of a perfect absorber with that gap, a film's efficiency would be 0.1%.", "Without the coupling, by the same functional and shift, absorption would reach 1 per μm at 0.27 eV, which is 0.13 eV above its band gap of 0.14 eV; the spread between polarisations would be 0.10 eV; at 589 nm the absorption would be 41 per μm and the index 4.32; a film's efficiency would be 0.4%.", "The coupling could be strong enough here to have inverted the bands, which this crystal's symmetry wouldn't show. If it has, this isn't an ordinary insulator's spectrum.", "The onsets share the error of HSE06's gap. In our tests on 27 semiconductors to which it gave under 1 eV, HSE06 missed the measured gap by 0.2 eV on average."]}, "run_times": {"this_property": ["r²SCAN single point, 2 runs (6 atoms): 6 s (50 k-points) and 10 s (243 k-points) on 4 vCPUs (Intel Xeon).", "r²SCAN single point with band energies, 4 runs (6 atoms, 147 k-points): from 9 s (bands at 14 k-points) to 11 s (bands at 13 k-points) on 4 vCPUs, summing to 41 s.", "HSE06 single point with band energies, 5 runs (6 atoms, 108 k-points): from 26 s (bands at 3 k-points) to 77 s (bands at 13 k-points) on 16 vCPUs (Intel Xeon), summing to 5.0 min.", "r²SCAN+SOC single point with band energies (6 atoms, 108 k-points, with a search for the band edges over many further k-points): 8 s on 16 vCPUs (Intel Xeon).", "r²SCAN+SOC ground state and band symmetries (6 atoms, 72 k-points): 25 s on 16 vCPUs (Intel Xeon).", "r²SCAN+SOC single point with independent-particle optics (6 atoms, 243 k-points, 15,552-point k-mesh for the optics, 154 bands): 13 min on 16 vCPUs (Intel Xeon).", "r²SCAN single point with independent-particle optics (6 atoms, 243 k-points, 15,552-point k-mesh for the optics, 77 bands): 2.0 min on 16 vCPUs (Intel Xeon).", "r²SCAN single point with independent-particle optics (6 atoms, 192 k-points, 77 bands, k·p interpolation between the k-points): 46 s on 4 vCPUs (Intel Xeon).", "Together these used 5.7 vCPU-hours."]}}